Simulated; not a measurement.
{"material": "A free film of tetragonal (P4₂/nmc) ZrO2 with (101) faces, 6 layers of cations thick, at its crystal's own lattice, bare, doped with 1 × (2 La for Zr and 1 O vacancy) in the cell", "series": ["A free film of a compound in the phase tetragonal (P4₂/nmc) with (101) faces, 6 layers of cations thick, at its crystal's own lattice, bare, doped with 1 × (2 La for the host's cation and 1 O vacancy) in the cell. What changes is the compound.", "A free film of ZrO2, 6 layers of cations thick, with 4 in each, at its crystal's own lattice, doped with 1 × (2 La for Zr and 1 O vacancy) in the cell. What changes is the phase and its face.", "A free film of tetragonal (P4₂/nmc) ZrO2 with (101) faces, 6 layers of cations thick, at its crystal's own lattice, bare, doped with 1 × (a dopant's neutral group) in the cell. What changes is the dopant.", "A free film of tetragonal (P4₂/nmc) ZrO2 with (101) faces, 6 layers of cations thick, at its crystal's own lattice, with both faces ended alike, doped with 1 × (2 La for Zr and 1 O vacancy) in the cell. What changes is the ending.", "A free film of tetragonal (P4₂/nmc) ZrO2 with (101) faces, 6 layers of cations thick, at its crystal's own lattice, bare, doped with 1 × (2 La for Zr and 1 O vacancy) in the cell. What changes is the cell, in which a larger one dilutes the dopants."], "method": "Plane-wave PAW DFT in VASP 6.6.1, with static nuclei and a 600 eV cutoff, on a neutral periodic film of Zr22La2O47 with 14 Å of vacuum and a dipole correction. It was cut from the crystal's r²SCAN+rVV10 structure (indexed on a cell of 3.595, 3.595 and 5.204 Å at 90.0°, 90.0° and 90.0°), with a face of 7.189 × 7.275 Å at 60.4°. Energies are on a 1×2 k-mesh that is shifted off Γ. Levels are on a 2×2 one with Γ, which can miss a band's edge, and so are HSE06's energies, as differences from r²SCAN+rVV10's. One-shot HSE06 is HSE06's energy and levels on r²SCAN+rVV10's orbitals, without self-consistency. There is no vibrational energy, substrate or electrode. The cell has 24 cation sites, 4 in each layer, so the dopants aren't dilute. At each depth the learned potential PET-MAD, with an electrostatic term of ours, searched their sites and surroundings, from the undoped film's r²SCAN+rVV10 structure. The dopants stay in the named layers of cations, or for an anion beside them, and anything that only balances their charge may lie about a layer further. The middle is only 2 layers under a face's, so it isn't the bulk. It is both central layers, which dopants may share, so the sign of the vacuum's step there can depend on which the search took. r²SCAN+rVV10 relaxed the lowest few, with every atom free and steps from PET-MAD, and the other functionals' values are single points on the lowest that keeps the phase, or failing that the lowest. For the solution energy the undoped film takes up 2 cations of hexagonal La2O3 and gives off 2 cations of monoclinic ZrO2. By our own mark, a doped film keeps its phase if the bonds of the half of its cations that lie furthest from the dopants are, as vectors, within 0.16 Å of the undoped film's on average.", "known_errors": ["r²SCAN+rVV10's segregation energies, against 4 estimated from annealed surfaces (Y in ZrO2 and Al2O3, Ca in MgO and Mg in Al2O3): 143% off on average (our mark is 50%), and 3 are too large in size; 4 of 4 have the right sign. This missed our marks. Their trends across dopants, and the solution energies, are unchecked.", "The crystals' ionisation energies in HSE06, one-shot or self-consistent, against 9 from photoemission on oxides and GaN: 7% off on average (our mark is 10%), and 3 are too large in size; the changes between them are 71% off (mark 50%), and 24 of 27 go the right way. This missed our marks.", "A search with twice the effort, from another seed, found a lower form, by over 0.05 eV a cell, in 3 of 35 of the dopants' depths that keep their phase. The largest gain was 1.05 eV a cell, or 70% of their mean solution energy.", "In PBEsol, Quantum ESPRESSO's energies for each area differ from VASP's by 1.1% on average, in 82 of our bare films.", "On average over the 319 of our bare ZrO2 films that had both, one-shot HSE06 differs from self-consistent HSE06 by 0.2% in the energy for each area, +0.05 eV (+0.6%) in the ionisation energy and +0.12 eV (+2.4%) in the gap.", "A dopant's own empty level may be further off. One-shot gaps are wider than self-consistent ones by 10% in TiO2, 32% in CeO2, and within 5% of them in our other compounds that had both.", "A doped film often has several nearly tied forms, and which is lowest can change the vacuum's step by 1 eV, or as much as its whole size."], "doubts": ["Some of these results are doubtful; see the notes after them."], "thickness_at_the_crystal's_density_nm": 1.77, "segregation_energy_eV_per_La": {"about": "The film's energy with the dopants there, over that with them in its middle.", "in the top layer": {"r²SCAN+rVV10": -1.068, "r²SCAN": -1.048, "PBEsol": -0.958, "LDA": -1.001, "one-shot HSE06": -1.056, "methods_agree_on_the_sign": "yes"}, "in the second layer": {"r²SCAN+rVV10": -0.414, "r²SCAN": -0.417, "PBEsol": -0.382, "LDA": -0.367, "one-shot HSE06": -0.407, "methods_agree_on_the_sign": "yes"}}, "about_the_edges": "Against the vacuum beside each face. The film's own edges are its last filled and first empty levels, wherever in the film they lie.", "the_undoped_film's_own_edges_eV": {"r²SCAN+rVV10": {"top": {"ionisation_energy": 7.14, "electron_affinity": 2.93}, "bottom": {"ionisation_energy": 7.14, "electron_affinity": 2.93}, "gap": 4.21}, "one-shot HSE06": {"top": {"ionisation_energy": 7.88, "electron_affinity": 2.45}, "bottom": {"ionisation_energy": 7.88, "electron_affinity": 2.45}, "gap": 5.44}}, "about_the_sites": "Coordinations are Hoppe's effective ones, with their weighted bond lengths, and charges are Bader's. A vacancy's place is the undoped film's O site that is left over when the others are paired with the doped film's anions. Those often move so that two or more sites share the vacancy, and another of them, a few Å away, could then as well have been given.", "with_the_dopants": {"in the top layer": {"search": "PET-MAD relaxed 804 starts, of which 143 left the phase, and r²SCAN+rVV10 relaxed 4. Of PET-MAD's starts, 8 came from the forms that like dopants or hosts take. The others ended +0.01 (out of the phase), +0.01 and +0.15 eV from this one.", "r²SCAN+rVV10_change_in_the_bonds_far_from_them_A": 0.03, "that_change_in_each_layer_from_the_top_A": [0.44, 0.43, 0.1, 0.03, 0.02, 0.05], "solution_energy_eV_per_La": {"r²SCAN+rVV10": -0.921, "r²SCAN": -0.936, "PBEsol": -0.981, "LDA": -1.052, "one-shot HSE06": -1.067, "methods_agree_on_the_sign": "yes"}, "change_from_the_undoped_film_in_the_top's_vacuum_over_the_bottom's_eV": {"r²SCAN+rVV10": -0.43, "r²SCAN": -0.43, "PBEsol": -0.44, "LDA": -0.44}, "the_film's_own_edges_eV": {"r²SCAN+rVV10": {"top": {"ionisation_energy": 6.72, "electron_affinity": 2.42}, "bottom": {"ionisation_energy": 7.14, "electron_affinity": 2.85}, "gap": 4.3}, "one-shot HSE06": {"top": {"ionisation_energy": 7.45, "electron_affinity": 1.93}, "bottom": {"ionisation_energy": 7.88, "electron_affinity": 2.35}, "gap": 5.53}}, "r²SCAN+rVV10_sites": [{"what": "La", "depth_under_the_top_layer_A": -0.02, "coordination": 6.4, "bond_A": 2.425, "bader_charge_e": 2.15}, {"what": "La", "depth_under_the_top_layer_A": -0.02, "distances_to_those_before_A": [3.58], "coordination": 6.5, "bond_A": 2.43, "bader_charge_e": 2.15}, {"what": "O vacancy", "depth_under_the_top_layer_A": 2.19, "distances_to_those_before_A": [4.15, 4.12]}]}, "in the second layer": {"search": "PET-MAD relaxed 806 starts, of which 76 left the phase, and r²SCAN+rVV10 relaxed 4. Of PET-MAD's starts, 10 came from the forms that like dopants or hosts take. The others ended -0.05 (out of the phase), +0.00 and +0.03 eV from this one.", "r²SCAN+rVV10_change_in_the_bonds_far_from_them_A": 0.04, "that_change_in_each_layer_from_the_top_A": [0.54, 0.41, 0.16, 0.06, 0.03, 0.03], "solution_energy_eV_per_La": {"r²SCAN+rVV10": -0.267, "r²SCAN": -0.304, "PBEsol": -0.405, "LDA": -0.418, "one-shot HSE06": -0.417, "methods_agree_on_the_sign": "yes"}, "change_from_the_undoped_film_in_the_top's_vacuum_over_the_bottom's_eV": {"r²SCAN+rVV10": -1.24, "r²SCAN": -1.24, "PBEsol": -1.14, "LDA": -1.15}, "the_film's_own_edges_eV": {"r²SCAN+rVV10": {"top": {"ionisation_energy": 5.91, "electron_affinity": 2.18}, "bottom": {"ionisation_energy": 7.15, "electron_affinity": 3.42}, "gap": 3.73}, "one-shot HSE06": {"top": {"ionisation_energy": 6.65, "electron_affinity": 1.7}, "bottom": {"ionisation_energy": 7.89, "electron_affinity": 2.94}, "gap": 4.95}}, "r²SCAN+rVV10_sites": [{"what": "La", "depth_under_the_top_layer_A": 3.11, "coordination": 7.7, "bond_A": 2.42, "bader_charge_e": 2.14}, {"what": "La", "depth_under_the_top_layer_A": 3.06, "distances_to_those_before_A": [3.59], "coordination": 7.7, "bond_A": 2.435, "bader_charge_e": 2.15}, {"what": "O vacancy", "depth_under_the_top_layer_A": 0.89, "distances_to_those_before_A": [4.23, 4.02]}]}, "in the middle": {"search": "PET-MAD relaxed 903 starts, of which 817 left the phase, and r²SCAN+rVV10 relaxed 4. Of PET-MAD's starts, 11 came from the forms that like dopants or hosts take. None kept it in PET-MAD's first search, so one of DFT's starts had the dopants simply put in the undoped film. The others ended -0.51 (out of the phase), -0.24 (out of the phase) and -0.09 (out of the phase) eV from this one.", "r²SCAN+rVV10_change_in_the_bonds_far_from_them_A": 0.14, "that_change_in_each_layer_from_the_top_A": [0.03, 0.04, 0.08, 0.43, 0.54, 0.38], "solution_energy_eV_per_La": {"r²SCAN+rVV10": 0.147, "r²SCAN": 0.112, "PBEsol": -0.023, "LDA": -0.051, "one-shot HSE06": -0.01, "methods_agree_on_the_sign": "no"}, "change_from_the_undoped_film_in_the_top's_vacuum_over_the_bottom's_eV": {"r²SCAN+rVV10": 0.49, "r²SCAN": 0.49, "PBEsol": 0.44, "LDA": 0.45}, "the_film's_own_edges_eV": {"r²SCAN+rVV10": {"top": {"ionisation_energy": 7.15, "electron_affinity": 3.41}, "bottom": {"ionisation_energy": 6.66, "electron_affinity": 2.92}, "gap": 3.74}, "one-shot HSE06": {"top": {"ionisation_energy": 7.89, "electron_affinity": 2.94}, "bottom": {"ionisation_energy": 7.4, "electron_affinity": 2.45}, "gap": 4.95}}, "r²SCAN+rVV10_sites": [{"what": "La", "depth_under_the_top_layer_A": 9.03, "coordination": 7.8, "bond_A": 2.437, "bader_charge_e": 2.14}, {"what": "La", "depth_under_the_top_layer_A": 8.99, "distances_to_those_before_A": [3.59], "coordination": 7.8, "bond_A": 2.439, "bader_charge_e": 2.14}, {"what": "O vacancy", "depth_under_the_top_layer_A": 10.99, "distances_to_those_before_A": [4.09, 4.03]}]}}, "r²SCAN+rVV10_structure_with_the_dopants_in_the_top_layer": {"cell_A": [[7.189, 0.0, 0.0], [3.595, 6.325, 0.0], [0.0, 0.0, 30.7]], "fractional_positions": {"O": "0.5979 0.2961 0.7720; 0.6408 0.7229 0.7666; 0.1254 0.7183 0.7653; 0.0891 0.3110 0.7590; 0.7824 0.9214 0.7111; 0.3100 0.8724 0.7038; 0.7270 0.4509 0.7024; 0.3296 0.4444 0.7009; 0.9502 0.5958 0.6642; 0.9458 0.0816 0.6565; 0.4637 0.0813 0.6557; 0.1118 0.2665 0.6174; 0.5786 0.3373 0.6163; 0.6057 0.7254 0.6149; 0.1611 0.7265 0.6146; 0.7693 0.9535 0.5758; 0.2718 0.9507 0.5677; 0.2899 0.3952 0.5615; 0.8068 0.3964 0.5612; 0.4411 0.6092 0.5251; 0.9311 0.6307 0.5233; 0.9595 0.0530 0.5152; 0.4808 0.0529 0.5150; 0.1063 0.2801 0.4757; 0.6060 0.2821 0.4757; 0.6351 0.7152 0.4676; 0.1410 0.7158 0.4674; 0.7757 0.9397 0.4287; 0.2731 0.9454 0.4281; 0.3057 0.3800 0.4188; 0.8078 0.3801 0.4187; 0.9442 0.6055 0.3800; 0.4446 0.6048 0.3798; 0.9725 0.0434 0.3714; 0.4750 0.0432 0.3714; 0.1107 0.2678 0.3313; 0.6095 0.2698 0.3310; 0.1421 0.7095 0.3230; 0.6438 0.7092 0.3228; 0.2828 0.9307 0.2856; 0.7824 0.9326 0.2851; 0.3088 0.3694 0.2772; 0.8106 0.3683 0.2772; 0.4496 0.5925 0.2349; 0.9481 0.5950 0.2346; 0.4784 0.0415 0.2283; 0.9832 0.0405 0.2280", "Zr": "0.4510 0.5842 0.7438; 0.9329 0.6084 0.7363; 0.7916 0.9083 0.6427; 0.7968 0.4145 0.6382; 0.2742 0.9432 0.6378; 0.2816 0.4141 0.6377; 0.6193 0.2545 0.5443; 0.6162 0.7530 0.5443; 0.1225 0.7535 0.5443; 0.1211 0.2500 0.5418; 0.9539 0.5835 0.4482; 0.4568 0.5777 0.4477; 0.4558 0.0823 0.4473; 0.9529 0.0824 0.4472; 0.2927 0.9052 0.3527; 0.7936 0.9037 0.3520; 0.2884 0.4110 0.3507; 0.7895 0.4108 0.3506; 0.6253 0.2313 0.2589; 0.1286 0.2258 0.2586; 0.1243 0.7438 0.2549; 0.6252 0.7436 0.2549", "La": "0.4465 0.0988 0.7416; 0.9467 0.0944 0.7415"}}, "notes_on_the_results": {"doubts": ["The film with the dopants in the second layer is only metastable. Another, in which the bonds far from them change by 0.36 Å, lies 0.05 eV a cell lower in r²SCAN+rVV10. No barrier towards the lower film was calculated, so this one may only rest on a shoulder on the way there.", "The film with the dopants in the middle is only metastable. Another, in which the bonds far from them change by 0.49 Å, lies 0.51 eV a cell lower in r²SCAN+rVV10. No barrier towards the lower film was calculated, so this one may only rest on a shoulder on the way there.", "With the dopants in the middle, the bonds of a face's layer change by 0.38 Å, though the film passes our mark, so the values that count from it include that rearrangement.", "The undoped film may have such a lower form too, whether or not its own record has found one, so this doesn't show that the dopants cause it."]}, "run_times": ["a crystal's r²SCAN+rVV10 relaxation in VASP, with steps from PET-MAD, 2 runs (12 atoms): 274 to 305 s each on 16 vCPUs (AMD EPYC).", "a search of the faces with the learned potential PET-MAD, 2 runs (72 atoms): 197 to 273 s each on 16 vCPUs (Intel Xeon).", "a film's r²SCAN+rVV10 relaxation in VASP, with steps from PET-MAD, 42 runs (71 to 72 atoms): 764 to 9,110 s each on 16 vCPUs (AMD EPYC, Intel Xeon).", "a search of the dopants' sites with the learned potential PET-MAD, 12 runs (71 atoms): 401 to 802 s each on 32 vCPUs (AMD EPYC, Intel Xeon).", "a search of the dopants' sites with the learned potential PET-MAD, 6 runs (71 atoms): 80 to 161 s each on 8 vCPUs (AMD EPYC, Intel Xeon).", "a film's single points in VASP, in r²SCAN+rVV10, r²SCAN, PBEsol and the LDA, with Bader's charges by critic2, 4 runs (71 to 72 atoms): 1,569 to 2,099 s each on 16 vCPUs (AMD EPYC).", "a film's one-shot HSE06 single point in VASP, after one in r²SCAN+rVV10, 4 runs (71 to 72 atoms): 1,350 to 3,169 s each on 32 vCPUs (AMD EPYC).", "a crystal's single points in VASP, in r²SCAN+rVV10, r²SCAN, PBEsol and the LDA, with Bader's charges by critic2, 2 runs (5 to 12 atoms): 186 to 263 s each on 8 vCPUs (AMD EPYC).", "a crystal's one-shot HSE06 single point in VASP, after one in r²SCAN+rVV10, 3 runs (5 to 12 atoms): 155 to 312 s each on 8 vCPUs (AMD EPYC).", "a crystal's r²SCAN+rVV10 relaxation in VASP, with steps from PET-MAD (5 atoms): 461 s on 8 vCPUs (AMD EPYC).", "a crystal's single points in VASP, in r²SCAN+rVV10, r²SCAN, PBEsol and the LDA, with Bader's charges by critic2 (12 atoms): 179 s on 16 vCPUs (AMD EPYC)."]}